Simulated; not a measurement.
{"formula": "Si2BAs", "space_group": "I-42d", "property": "Seebeck coefficient against doping and temperature", "of": {"carriers": "electrons"}, "method": {"name": "Boltzmann equation at a constant relaxation time, on HSE06's bands with spin–orbit coupling, as our own script fitted them to its levels and r²SCAN's", "program": "The DFT code and BoltzTraP2 26.3.1", "known_error": "In our tests on 16 doped crystals with gaps under 1 eV in r²SCAN, it missed 66 measured coefficients by 20 μV/K in the median, and nine in ten by under 70."}, "notes": ["Each mass is that of one parabolic band with as many electrons and the same conductivity or Seebeck coefficient. Those are of the electrons alone, and count the undoped crystal's own among them.", "The values without an axis are for grains of all orientations side by side.", "While one sign of carrier conducts, the coefficient depends on how the relaxation time changes with energy, and not on its length. The second set of values has scattering in proportion to the density of states, which in doped crystals missed measurements by more, nearly always falling short, and sometimes had the wrong sign.", "The highest power factor is sought among the dopings of 10¹⁷ to 10²¹ per cm³ that give the coefficient the carriers' own sign, and leave the Fermi level within 0.5 eV of the gap.", "Doping only moves the Fermi level in the static crystal's bands, which is crude at 10²¹ per cm³. Phonon drag and polarons are left out, and whether the crystal can be so doped or so heated isn't calculated."], "caution": "Some of these results are doubtful; see the notes after them.", "values": {"net_doping_per_cm3": [1e+18, 1e+19, 1e+20, 1e+21], "seebeck_coefficient_microvolt_per_K": {"300 K": [-448, -257, -102, -21], "600 K": [-524, -349, -165, -42], "900 K": [-141, -364, -207, -64]}, "seebeck_coefficient_with_scattering_by_density_of_states_microvolt_per_K": {"300 K": [-376, -187, -69, -9], "600 K": [-465, -291, -126, -19], "900 K": [-194, -324, -166, -32]}, "seebeck_coefficient_by_axis_microvolt_per_K": {"a": {"300 K": [-447, -256, -102, -20], "600 K": [-529, -348, -164, -40], "900 K": [-217, -371, -206, -61]}, "c": {"300 K": [-481, -286, -104, -35], "600 K": [-409, -370, -186, -67], "900 K": [367, -225, -242, -97]}}, "conductivity_over_relaxation_time_1e18_per_ohm_m_s": {"300 K": [0.094, 0.93, 8.7, 63], "600 K": [0.089, 0.86, 8.2, 63], "900 K": [0.3, 0.86, 7.8, 62]}, "conductivity_over_relaxation_time_by_axis_1e18_per_ohm_m_s": {"a": {"300 K": [0.14, 1.4, 13, 88], "600 K": [0.13, 1.2, 12, 87], "900 K": [0.4, 1.2, 11, 86]}, "c": {"300 K": [0.0084, 0.088, 0.96, 14], "600 K": [0.011, 0.095, 0.97, 14], "900 K": [0.12, 0.13, 1.0, 14]}}, "undoped_seebeck_coefficient_microvolt_per_K": {"300 K": -157, "600 K": -69, "900 K": -27}, "undoped_seebeck_coefficient_with_scattering_by_density_of_states_microvolt_per_K": {"300 K": 56, "600 K": -87, "900 K": -107}, "undoped_seebeck_coefficient_by_axis_microvolt_per_K": {"a": {"300 K": -364, "600 K": -185, "900 K": -116}, "c": {"300 K": 949, "600 K": 554, "900 K": 430}}, "undoped_conductivity_over_relaxation_time_1e18_per_ohm_m_s": {"300 K": 2e-05, "600 K": 0.021, "900 K": 0.29}, "undoped_conductivity_over_relaxation_time_by_axis_1e18_per_ohm_m_s": {"a": {"300 K": 2.6e-05, "600 K": 0.027, "900 K": 0.36}, "c": {"300 K": 9.6e-06, "600 K": 0.0099, "900 K": 0.14}}, "undoped_carriers_of_each_sign_per_cm3": {"300 K": 120000000000000.0, "600 K": 1.4e+17, "900 K": 2e+18}, "fermi_level_above_the_conduction_band_bottom_eV": {"300 K": [-0.06, 0.0, 0.1, 0.45], "600 K": [-0.19, -0.07, 0.08, 0.44], "900 K": [-0.27, -0.16, 0.04, 0.43]}, "conductivity_mass_in_electron_masses": {"300 K": [0.3, 0.3, 0.32, 0.45], "600 K": [0.33, 0.33, 0.34, 0.45], "900 K": [0.35, 0.35, 0.36, 0.45]}, "seebeck_mass_in_electron_masses": {"300 K": [0.7, 0.72, 0.79, 0.7], "600 K": [0.75, 0.75, 0.76, 0.71], "900 K": [0.74, 0.74, 0.74, 0.72]}, "highest_power_factor_over_relaxation_time_1e10_W_per_m_K2_s": {"300 K": 9.4, "600 K": 22, "900 K": 36}, "doping_at_that_power_factor_per_cm3": {"300 K": 6e+19, "600 K": 1e+20, "900 K": 2e+20}, "seebeck_coefficient_at_that_power_factor_microvolt_per_K": {"300 K": -130, "600 K": -154, "900 K": -158}, "gap_of_these_bands_eV": 0.58}, "structure": {"cell": {"a": 5.085, "c": 10.043}, "sites": [["Si", "8d", 0.188, 0.25, 0.125], ["B", "4a", 0, 0, 0], ["As", "4b", 0, 0, 0.5]], "relaxed_in": "r²SCAN", "starting_structure": "a calculated one from the Alexandria database"}, "ground_state": {"method": "r²SCAN", "program": "dft", "energy_above_hull_meV_per_atom": 20, "magnetic_order": "none"}, "notes_on_the_results": {"notes": ["The bands are r²SCAN's, corrected by a fit to HSE06's own levels at 48 k-points. Near the edges the fit misses a point that is left out of it by about 1 meV, on average.", "The bands have a gap of 0.58 eV, against a gap of 0.22 eV in r²SCAN with spin–orbit coupling.", "Within 0.3 eV of their bottom, the conduction bands have minima at Γ (one valley) and at a point near k = (0, 0, 0.9) (2 valleys, 0.05 eV higher). Here k is in the reciprocal axes of the conventional cell. Valleys with a barrier of under 15 meV between them count as one. Where two bands cross, the interpolation can make the crossing look like a valley.", "The sums count the calculated bands' states within 1.2 eV of the band edges, with BoltzTraP2's limit on the Fermi function's argument (fd._FD_XMAX) set to 60. For the second set, our script finds the mean squared velocity at each energy in bins of 0.005 meV, on up to eight randomly shifted k-meshes.", "BoltzTraP2 interpolated the bands from 321 k-points that symmetry leaves distinct, and misses further points near the edges by about 2 meV. As a check, the sums were repeated with those further points in the interpolation, with other random shifts. That changes the given tables of Seebeck coefficients and conductivities by 6% or less, with a coefficient's size taken as at least 86 μV/K and at most 500.", "The undoped crystal's own electrons and holes change the coefficient by 10 μV/K or more up to 10¹⁸ per cm³ at 600 K and up to 10¹⁹ at 900 K, and the second set's often at heavier doping and lower temperature too. Those values hang on the gap, and on giving electrons and holes the same relaxation time.", "The undoped values hang on the gap, and the coefficient above all on the assumption that electrons and holes have the same relaxation time. At 300 K the two sets disagree even in its sign, so the bands alone don't settle it. At 300 K they hold only for a perfect crystal, since a real one's defects can outnumber so few carriers.", "The remaining notes are on the crystal's structure and ground state.", "In r²SCAN, a gap as narrow as this crystal's is often half the real one, or less."]}, "run_times": {"this_property": ["r²SCAN+SOC single point with band energies, 4 runs (8 atoms, 128 k-points): from 12 s (bands at 55 k-points) to 29 s (bands at 161 k-points) on 16 vCPUs (AMD EPYC), summing to 71 s.", "r²SCAN+SOC single point with band energies (8 atoms, 128 k-points, bands at 12 k-points): 17 s on 4 vCPUs (AMD EPYC).", "Gaussian-process model of a hybrid's correction to the bands, 3 runs: 1 to 2 s each on 4 vCPUs (AMD EPYC), summing to 4 s.", "HSE06+SOC single point with band energies, 2 runs (8 atoms, 75 k-points, light settings): 94 s (bands at 16 k-points) and 96 s (bands at 20 k-points) on 16 vCPUs (AMD EPYC).", "BoltzTraP2, band interpolation and Boltzmann transport, 2 runs (8 atoms, 10 bands): 25 s (321 irreducible k-points) and 36 s (353 irreducible k-points) on 4 vCPUs (AMD EPYC).", "BoltzTraP2, band interpolation and search for valleys (8 atoms, 10 bands, 321 irreducible k-points): 18 s on 4 vCPUs (AMD EPYC).", "Together these used 76 vCPU-minutes."]}}